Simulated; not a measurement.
{"formula": "Cs2Al2As2O7", "space_group": "Imm2", "property": "piezoelectric response", "method": {"name": "r²SCAN, from the Berry phases and stresses of strained cells, the Born charges and the vibrations at Γ, at 0 K", "program": "dft", "known_error": "In our tests of r²SCAN on three crystals like wurtzite, d₃₃ was 2 to 20% from the measured one, and a soft crystal's coefficients, or those whose electrons' and atoms' parts largely cancel, can be much further off."}, "notes": ["The coefficients are the independent ones of one domain, in Voigt's notation, with x along a and y in the plane of a and b. e is for a held strain, and d for a free crystal. Both change sign in the inverted crystal.", "The remaining notes are on the crystal's structure and ground state.", "The gap in r²SCAN is typically 20 to 30% too narrow, by our tests."], "caution": "Some of these results are doubtful; see the notes after them.", "values": {"largest_longitudinal_e_C_per_m2": 0.38, "largest_longitudinal_d_pC_per_N": 14.9, "largest_shear_d_pC_per_N": 21.8, "size_of_hydrostatic_d_pC_per_N": 0.5, "largest_longitudinal_g_mV_m_per_N": 218, "largest_thickness_coupling_k2_percent": 3.4, "largest_shear_thickness_coupling_k2_percent": 7.1, "largest_clamped_film_e31f_C_per_m2": 0.54, "largest_harvesting_figure_GPa": 4.8, "e_C_per_m2": {"e15": -0.28, "e24": -0.11, "e31": -0.32, "e32": -0.15, "e33": 0.38}, "d_pC_per_N": {"d15": -9.2, "d24": -9.1, "d31": -4.6, "d32": -10.8, "d33": 14.9}, "elastic_constants_GPa": {"C11": 137, "C12": 26.8, "C13": 40.5, "C22": 59.8, "C23": 41.7, "C33": 68.1, "C44": 11.8, "C55": 30.8, "C66": 18.7}}, "structure": {"cell": {"a": 5.485, "b": 10.058, "c": 8.894}, "sites": [["Cs", "2a", 0, 0, 0], ["Cs", "2b", 0, 0.5, 0.1463], ["Al", "4d", 0, 0.162, 0.406], ["As", "4d", 0, 0.2984, 0.7269], ["O", "2a", 0, 0, 0.3429], ["O", "4d", 0, 0.1608, 0.6049], ["O", "8e", 0.2433, 0.2464, 0.8437]], "relaxed_in": "r²SCAN", "starting_structure": "a calculated one from the Materials Project"}, "ground_state": {"method": "r²SCAN", "program": "dft", "energy_above_hull_meV_per_atom": 0, "magnetic_order": "none"}, "notes_on_the_results": {"notes": ["The longitudinal e is largest in size along c, at +0.38 C/m². Of that, −0.23 comes from the electrons with the atoms held, and +0.61 from the atoms' shifts.", "A plate's most nearly longitudinal thickness vibration has a coupling k² of up to 3.4%, with the plate's normal along c. Along it, the static permittivity with the cell held is 6.8, and the stiffness against stretching is 68 GPa. A shear thickness vibration's k² is up to 7.1%, with the normal along (x, y, z) = (0.00, 0.56, 0.83). Its motion is along (x, y, z) = (0.00, 0.85, −0.53), with an e of 0.22 C/m² in size and a stiffness at zero field of 11.1 GPa. The static permittivity along that normal is 6.4.", "In a film that its substrate holds in the plane, the transverse coefficient e₃₁,f, which is the charge on its faces for a stretch in the plane, is up to 0.54 C/m² in size, with the film's normal along c. With that normal, e₃₁,f is −0.54 C/m² for a stretch along (x, y, z) = (1.00, 0.00, 0.00), against −0.38 for one across that. Of the −0.54, −0.01 comes from the electrons with the atoms held, and −0.53 from the atoms' shifts. The harvesting figure e₃₁,f²/ε is up to 4.8 GPa, with the normal along c, where the film's relative permittivity is 7.0.", "In size, the largest longitudinal d is 14.9 pC/N, along c. The largest voltage coefficient g of a plate with electrodes on its faces, which is d over the free crystal's permittivity, both along its normal, is 218 mV m/N, along c. The largest shear coefficient of any cut is 21.8 pC/N in size, with the field along (x, y, z) = (0.00, 0.54, 0.84), and the shear in a plane that contains the field. The hydrostatic coefficient, which is the polarisation that an equal pressure on all sides gives, is 0.5 pC/N in size. For a field along the polar axis, in whichever sense gives the larger result, the least of the three principal strain coefficients is −10.8 pC/N.", "The lowest vibration at Γ, at 22 cm⁻¹, is too near zero to tell whether the crystal would distort."]}, "run_times": {"this_property": ["r²SCAN DFPT Γ-point phonons, permittivity and Born charges with their ground state (13 atoms, 45 k-points, further k-points of its own for the field's response): 32 s on 16 vCPUs (AMD EPYC).", "r²SCAN single point with Berry-phase polarisation, 7 runs (13 atoms, 5×5×5 k-mesh): 29 to 39 s each on 4 vCPUs (Intel Xeon), summing to 4.0 min.", "Together these used 24 vCPU-minutes."]}}